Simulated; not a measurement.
{"formula": "KAuH2Cl8", "space_group": "P-1", "property": "relaxed structure and formation energy", "method": {"name": "r²SCAN+rVV10", "program": "dft", "known_error": "On layered crystals in our tests, it missed measured formation enthalpies by 0.08 eV per atom and volumes by 1.9% on average. Its competing phases and elements may have used any of our builds. Put on one zero, their energies agreed within 0.13 meV per atom in nine of ten, but about one magnetic run in fifty ended in another state."}, "notes": ["The values with spin–orbit coupling rest on a further run, with no atom moved. All the others leave it out.", "The hull is built from a list of measured and predicted phases of these elements, in the same method. Most of those were relaxed by a learned potential and then loosely by DFT, which in a few left the potential's cell as it was.", "In our tests the cohesive energies of 22 transition metals missed by 0.4 eV per atom on average, and a compound carries its elements' errors in proportion.", "A label such as Cl1 counts that element's sites, in the structure's order.", "The formation energy is relative to bcc K, fcc Au, H₂ molecules and Cl₂ molecules.", "Our list of phases has no other structure of this formula, so none was compared.", "In our tests on compounds of Rh, Ir, Pd, Pt or Au with oxygen or a halogen, the gap in r²SCAN+rVV10 was typically 30 to 50% narrower than HSE06's, which may itself be too wide."], "caution": "Some of these results are doubtful; see the notes after them.", "structure": {"cell": {"a": 4.146, "b": 8.51, "c": 8.914, "alpha": 76.03, "beta": 80.34, "gamma": 102.67}, "sites": [["K", "1a", 0, 0, 0], ["Au", "1c", 0, 0.5, 0], ["H", "2i", 0.2399, 0.7828, 0.4027], ["Cl", "2i", -0.0237, 0.285, 0.2178], ["Cl", "2i", 0.3103, 0.6904, 0.102], ["Cl", "2i", 0.3849, 0.5595, 0.5709], ["Cl", "2i", 0.2633, 0.9399, 0.3388]], "relaxed_in": "r²SCAN+rVV10", "before_relaxation": {"source": "a calculated one from the Alexandria database", "space_group": "P-1", "cell": {"a": 5.677, "b": 8.455, "c": 8.59, "alpha": 77.86, "beta": 75.17, "gamma": 88.1}, "sites": [["K", "1a", 0, 0, 0], ["Au", "1c", 0, 0.5, 0], ["H", "2i", 0.4312, 0.8061, 0.3818], ["Cl", "2i", 0.0175, 0.2811, 0.2114], ["Cl", "2i", 0.2104, 0.6595, 0.1112], ["Cl", "2i", 0.369, 0.5631, 0.5672], ["Cl", "2i", 0.4595, 0.9501, 0.286]]}}, "values": {"formation_energy_eV_per_atom": -0.795, "energy_above_hull_meV_per_atom": 33, "cohesive_energy_eV_per_atom": 2.45, "band_gap_eV": 1.86, "gap_is_direct": true, "least_direct_gap_eV": 1.86, "density_g_per_cm3": 2.99, "volume_Å3_per_atom": 24.13, "magnetic_order": "none", "formation_energy_with_spin_orbit_eV_per_atom": -0.8, "band_gap_with_spin_orbit_eV": 1.89, "least_direct_gap_with_spin_orbit_eV": 1.89, "dimensions_of_bonding": 2, "is_polar": false, "nearest_neighbours_Å": {"H–Cl": 1.3, "Cl–Cl": 2.04, "Au–Cl": 2.3, "K–Cl": 3.19}, "neighbours": {"K": "10 Cl at 3.19 to 3.77 Å", "Au": "4 Cl at 2.30 Å [AuCl₄ square]", "H": "1 Cl at 1.30 Å, facing 1 Cl at 2.38 Å (Cl–H···Cl 154°)", "Cl1": "1 Au at 2.30 Å and 1 K at 3.46 Å", "Cl2": "1 Au at 2.30 Å and 2 K at 3.19 and 3.26 Å", "Cl3": "1 Cl at 2.04 Å", "Cl4": "1 H at 1.30 Å and 2 K at 3.34 and 3.77 Å (K–Cl–K 71°)"}, "lowest_mixture_of_other_formulas": [{"formula": "KAuCl4", "space_group": "P2_1/c", "share_of_atoms": 0.5, "formation_energy_eV_per_atom": -1.166, "structure_is_from": "the Materials Project"}, {"formula": "HCl", "space_group": "Cmc2_1", "share_of_atoms": 0.333, "formation_energy_eV_per_atom": -0.632, "structure_is_from": "the Materials Project"}, {"formula": "Cl2", "space_group": "Cmce", "share_of_atoms": 0.167, "formation_energy_eV_per_atom": -0.207, "structure_is_from": "the Materials Project"}], "energy_above_that_mixture_meV_per_atom": 33}, "notes_on_the_results": {"notes": ["DFT reaches this structure both by itself and after a learned potential has taken the relaxation's first steps. No distortion of lower symmetry was looked for, except any that an order of spins or orbitals brings, so the crystal may be unstable against one.", "The crystal's relaxation moved far from the starting structure.", "The strongest bonds, judged by their lengths, form layers and separate Cl₂ groups, and the shortest contact between those is H–Cl at 2.38 Å. Between atoms other than H it is Cl–Cl at 2.94 Å.", "No moments survive from a start with parallel spins.", "The band gap is direct, at the zone-boundary point k = (0.5, −0.5, 0.5). The conduction bands are as low at a point near k = (−0.37, 0.56, 0.48), to within 0.01 eV. Here k is in the reciprocal axes of the conventional cell."]}, "run_times": {"relaxation_and_ground_state": ["The learned potential PET-MAD, first guess at the structure, which DFT may not use (12 atoms): 11 s on 4 vCPUs (AMD EPYC).", "r²SCAN+rVV10 single point, 2 runs (12 atoms, spin-polarised): 10 s (36 k-points) and 11 s (24 k-points) on 16 vCPUs (Intel Xeon).", "r²SCAN+rVV10 single point (12 atoms, 24 k-points): 8 s on 4 vCPUs (Intel Xeon).", "r²SCAN+rVV10 relaxation, 5 runs (12 atoms): from 6 s (24 k-points, 2 steps) to 41 s (36 k-points, 16 steps) on 16 vCPUs (Intel Xeon), summing to 91 s.", "r²SCAN+rVV10 single point with band energies, 3 runs (12 atoms, 36 k-points): from 9 s (bands at 39 k-points) to 12 s (bands at 134 k-points) on 16 vCPUs (Intel Xeon), summing to 31 s.", "r²SCAN+rVV10+SOC single point with band energies (12 atoms, 24 k-points, bands at 14 k-points): 11 s on 16 vCPUs (Intel Xeon).", "Together these used 42 vCPU-minutes."]}}